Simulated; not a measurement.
{"formula": "Sc5HfRh4", "space_group": "P4/mmm", "property": "magnetic moments under pressure", "method": {"name": "r²SCAN, from cells of slightly less and more volume with the shape and atoms relaxed, at 0 K", "program": "dft", "known_error": "In our tests of r²SCAN on three strongly magnetic metals, the net moment's fall with pressure was within 12% of the measured one in two of them, but three times too small in YFe₂, and in 29 crystals whose d ln m/d ln V was 1 or more, another meta-GGA found no magnetic order in half, and typically differed by a factor of two in the rest."}, "notes": ["The values leave out spin–orbit coupling."], "caution": "The crystal's structure or ground state is in some doubt; see the notes after the results.", "structure": {"cell": {"a": 3.212, "c": 17.3}, "sites": [["Sc", "1a", 0, 0, 0], ["Sc", "2g", 0, 0, 0.186], ["Sc", "2g", 0, 0, 0.3711], ["Hf", "1d", 0.5, 0.5, 0.5], ["Rh", "2h", 0.5, 0.5, 0.0929], ["Rh", "2h", 0.5, 0.5, 0.2782]], "relaxed_in": "r²SCAN", "starting_structure": "a calculated one from the Alexandria database"}, "values": {"log_moment_slope_with_log_volume": 3.99, "hydrostatic_bulk_modulus_GPa": 124}, "ground_state": {"method": "r²SCAN", "program": "dft", "energy_above_hull_meV_per_atom": 39, "magnetic_order": "antiferromagnetic", "kind_of_order_is_decided_in_this_method": false}, "notes_on_the_results": {"notes": ["With 2% less and more volume (steps of 0.02 in ln V), and the shape and atoms relaxed, in the same magnetic order, the pressure changes by +2.58 and −2.38 GPa, which is a bulk modulus of 124 GPa. Each 1% of volume changes a by 0.29% and c by 0.42%.", "The integral of the spin density's size, which is 0.05 μB per atom, changes by −9.42% when squeezed and by +6.52% when stretched, so d ln m/d ln V is 3.99.", "The remaining notes are on the crystal's structure and ground state.", "The magnetic order is undecided, since the lowest states are too close to rank with confidence. Only some starts reach its moments, and DFT often gives such a metal moments that the real one lacks, so this one's may not be real."]}, "run_times": {"this_property": ["r²SCAN relaxation in a fixed cell, 5 runs (20 atoms, 256 k-points, spin-polarised): from 93 s to 3.7 min (both of those: 3 steps) on 16 vCPUs (Intel Xeon), summing to 11 min."]}}